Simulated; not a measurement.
{"formula": "Ag3Sc(PO4)2", "space_group": "C2/m", "property": "relaxed structure and formation energy", "method": {"name": "r²SCAN", "program": "dft", "known_error": "On oxides and halides in our tests, it missed measured formation enthalpies by 0.07 eV per atom and volumes by 1% on average. Its competing phases and elements may have used any of our builds. Put on one zero, their energies agreed within 0.13 meV per atom in nine of ten, but about one magnetic run in fifty ended in another state."}, "notes": ["The hull is built from a list of measured and predicted phases of these elements, in the same method. Most of those were relaxed by a learned potential and then loosely by DFT, which in a few left the potential's cell as it was.", "In our tests the cohesive energies of 22 transition metals missed by 0.4 eV per atom on average, and a compound carries its elements' errors in proportion.", "A label such as Ag1 counts that element's sites, in the structure's order.", "Our list of phases has no other structure of this formula, so none was compared.", "r²SCAN puts Cu's and Ag's filled d levels too high, so such a compound's gap is typically 0.8 to 1.5 eV too narrow, and can close."], "caution": "Some of these results are doubtful; see the notes after them.", "structure": {"cell": {"a": 8.801, "b": 5.48, "c": 7.385, "beta": 96.54}, "sites": [["Ag", "2a", 0, 0, 0], ["Ag", "4i", 0.3621, 0, 0.8425], ["Sc", "2c", 0, 0, 0.5], ["P", "4i", 0.3312, 0, 0.2879], ["O", "4i", 0.2209, 0, 0.4317], ["O", "4i", 0.2422, 0, 0.095], ["O", "8j", 0.0632, 0.2728, 0.6958]], "relaxed_in": "r²SCAN", "before_relaxation": {"source": "a calculated one, made by putting other elements into a structure from the Materials Project or the Crystallography Open Database and relaxing it with the learned potential PET-OMat", "space_group": "C2/m", "cell": {"a": 8.912, "b": 5.544, "c": 7.522, "beta": 96.67}, "sites": [["Ag", "2a", 0, 0, 0], ["Ag", "4i", 0.3729, 0, 0.8529], ["Sc", "2c", 0, 0, 0.5], ["P", "4i", 0.3288, 0, 0.2867], ["O", "4i", 0.2154, 0, 0.4241], ["O", "4i", 0.2427, 0, 0.0925], ["O", "8j", 0.0662, 0.2732, 0.6942]]}}, "values": {"formation_energy_eV_per_atom": -2.044, "energy_above_hull_meV_per_atom": 17, "cohesive_energy_eV_per_atom": 5.05, "band_gap_eV": 2.13, "gap_is_direct": false, "least_direct_gap_eV": 2.25, "density_g_per_cm3": 5.24, "volume_Å3_per_atom": 12.64, "magnetic_order": "none", "dimensions_of_bonding": 3, "is_polar": false, "nearest_neighbours_Å": {"P–O": 1.52, "Sc–O": 2.06, "Ag–O": 2.17}, "neighbours": {"Ag1": "6 O (2 at 2.17 and 4 at 2.81 Å, the nearest two 180° apart) and 4 Ag at 3.16 Å", "Ag2": "8 O (3 at 2.24 to 2.51 and 5 at 2.94 to 3.14 Å) and 3 Ag (2 at 3.16 and 1 at 3.17 Å) [3 more O at 3.44 to 3.46 Å]", "Sc": "6 O (2 at 2.06 and 4 at 2.11 Å) [ScO₆ octahedron]", "P": "4 O (1 at 1.52 and 3 at 1.55 Å)", "O1": "1 P at 1.52 Å and 1 Sc at 2.06 Å (P–O–Sc 150°)", "O2": "1 P at 1.55 Å and 4 Ag (1 at 2.17, 1 at 2.24 and 2 at 2.94 Å)", "O3": "1 P at 1.55 Å, 1 Sc at 2.11 Å (P–O–Sc 137°) and 2 Ag at 2.51 and 2.81 Å"}, "shortest_distances_of_other_pairs_Å": {"Ag–P": 2.97, "Ag–Sc": 3.69}, "lowest_mixture_of_other_formulas": [{"formula": "Ag3PO4", "space_group": "C2/c", "share_of_atoms": 0.571, "formation_energy_eV_per_atom": -1.234, "structure_is_by_analogy": true}, {"formula": "ScPO4", "space_group": "I4_1/amd", "share_of_atoms": 0.429, "formation_energy_eV_per_atom": -3.164, "structure_is_from": "the Materials Project"}], "energy_above_that_mixture_meV_per_atom": 17}, "notes_on_the_results": {"notes": ["DFT reaches this structure both by itself and after a learned potential has taken the relaxation's first steps. Its relaxation looked for no distortion of lower symmetry, except any that an order of spins or orbitals brings. A separate calculation of its harmonic phonons, in the same method, gave an imaginary mode. That may mean that the crystal would distort at 0 K. These values are for the structure as given.", "Through its 6 O, Ag1 shares faces with 2 Ag, edges with 4 Ag and 2 Sc, and corners with 6 P. Through its 8 O, Ag2 shares faces with 1 Ag and 1 Sc, edges with 4 Ag and 3 P, and corners with 6 Ag, 2 Sc and 2 P. Through its 6 O, Sc shares faces with 2 Ag, edges with 2 Ag, and corners with 4 Ag and 6 P. Through its 4 O, P shares edges with 3 Ag, and corners with 5 Ag and 3 Sc.", "The formation energy is relative to fcc Ag, hcp Sc (ferromagnetic in r²SCAN, unlike the real metal; the moments lower that metal by about 40 meV per Sc atom), black P (measured enthalpies usually start from red P or else from white P, which lies higher) and O₂ molecules.", "The Ag₃PO₄ in the mixture lies 12 meV per atom below a measured form, which is in space group P-43n (COD 1007043).", "No moments survive from a start with parallel spins.", "The band gap is indirect, from the zone-boundary point k = (0.5, 0.5, −0.5) to Γ. The least direct gap lies at Γ. Here k is in the reciprocal axes of the conventional cell."]}, "run_times": {"relaxation_and_ground_state": ["The learned potential PET-MAD, first guess at the structure, which DFT may not use (14 atoms): 12 s on 4 vCPUs (AMD EPYC).", "r²SCAN single point, 3 runs (14 atoms): from 6 s (48 k-points, spin-polarised) to 14 s (245 k-points) on 4 vCPUs, summing to 28 s.", "r²SCAN relaxation, 2 runs (14 atoms): 25 s (36 k-points, 6 steps) and 27 s (48 k-points, 7 steps) on 4 vCPUs.", "r²SCAN single point with band energies, 3 runs (14 atoms, 63 k-points): from 8 s (bands at 36 k-points) to 24 s (bands at 117 k-points) on 4 vCPUs (Intel Xeon), summing to 43 s.", "Together these used 9.0 vCPU-minutes."]}}